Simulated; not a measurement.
{"material": "CuAu(101) on W-ended W₂B(001) (CuAl₂ structure)", "family": "metal films on borides", "design": {"metal": "CuAu(101)", "substrate": "W2B(001):W"}, "interface": "CuAu(101) on W-ended W₂B(001) (CuAl₂ structure)", "metal_structure": "L1₀", "model": "A clean film on a clean face, at 0 K. It is strained to a common cell with at least six of its atoms to a layer, and never to a smaller one or a multiple of that, even where the two lattices match, so it usually meets the face at many different sites. The work of adhesion is the work to part them, or twice the metal's surface energy if that is less. The contact angle follows from it by the Young–Dupré equation.", "method": "r²SCAN+rVV10 with PAW at 450 eV, in the DFT code. The learned potential PET-MAD searched for the face's reconstruction and the film's placing, and DFT relaxed the lowest that it found, with the ceramic's lower half held and the film's outer layers rigid. There is no dipole correction. Each material's crystal and surface energy, and an insulator's band edges, were calculated once beforehand, and aren't among this design's timed runs.", "check_against_measurements": {"summary": "The work of adhesion was compared with published wetting, mostly read at second hand (Samsonov 1973, Passerone 2006 and 2007, and others). Nearly all is of liquid drops, whose works were divided by 0.78, the median ratio of the liquids' measured tensions to the calculated surface energies. On 18 pairs, changes were 1.21 J/m² off, against 1.36 for predicting none. All 18 were calculated to wet fully, though 13 were measured at over 90°, perhaps on oxidised faces. Each value is then twice the metal's surface energy, whatever the substrate. With one disputed pair, Cu on TiB₂, the method is no better than predicting no change. The height is unchecked. Those pairs are all on TiB₂, ZrB₂ and HfB₂, so the other borides are unchecked, as are films of Sb, Bi and compounds.", "properties": {"work of adhesion": {"bar": "missed, with an error in a change of 1.21 J/m² where at most 0.45 was allowed, and 55% of signs right where 80% were needed", "least_change_taken_as_resolved": "1.3 J/m²"}}}, "warnings": ["This face's ending names its highest atoms, or an ionic crystal's highest cation, which needn't make up its whole outer plane.", "The film is perfectly ordered, and none of its elements is let gather at a face. Its contact angle is only formal."], "work_of_adhesion_J_per_m2": 2.81, "work_to_part_J_per_m2": 4.05, "work_to_part_before_sides_relax_J_per_m2": 4.37, "work_to_part_by_PET_MAD_J_per_m2": 3.53, "given_back_as_sides_relax_J_per_m2": {"film": 0.18, "ceramic": 0.14}, "contact_angle_degrees": 0, "metal_surface_energy_J_per_m2": 1.41, "ceramic_surface_energy_mean_of_both_faces_J_per_m2": 3.58, "first_layer_above_highest_ceramic_atom_angstrom": 2.19, "first_layer_to_nearest_ceramic_atom": {"Au–W": {"least_angstrom": 2.67, "mean_angstrom": 2.73, "film_atoms": 7, "film_atoms_near_the_least": 7, "near_means_within_angstrom": 0.35}, "Au–B": {"least_angstrom": 3.43, "mean_angstrom": 3.82, "film_atoms": 7, "film_atoms_near_the_least": 4, "near_means_within_angstrom": 0.35}, "Cu–W": {"least_angstrom": 2.56, "mean_angstrom": 2.62, "film_atoms": 7, "film_atoms_near_the_least": 7, "near_means_within_angstrom": 0.35}, "Cu–B": {"least_angstrom": 3.23, "mean_angstrom": 3.64, "film_atoms": 7, "film_atoms_near_the_least": 3, "near_means_within_angstrom": 0.35}}, "in_the_top_angstrom_of_a_cell_of_the_bare_face": "4 W and 1 B", "area_angstrom2": 92.4, "film_principal_strains": [0.0369, -0.0133], "angle_as_laid_between_film_shortest_in_plane_bond_and_face_shortest_repeat_degrees": 0.0, "k_mesh": [5, 2, 1], "crystals": ["W₂B is indexed in I4/mcm, with a = 5.551 Å, c = 4.748 Å, as DFT relaxed it. It started from the Crystallography Open Database's entry 1511333, which PET-MAD relaxed first.", "CuAu is indexed in P4/mmm, with a = 2.845 Å, c = 3.533 Å, as DFT relaxed it. It started from the Crystallography Open Database's entry 9004223, which PET-MAD relaxed first."], "structure_relaxed_by_PET_MAD": {"cell_angstrom": [[5.551, 0.0, 0.0], [0.0, 16.652, 0.0], [0.0, 0.0, 27.796]], "elements": ["W", "W", "W", "W", "W", "W", "W", "W", "W", "W", "W", "W", "B", "B", "B", "B", "B", "B", "W", "W", "W", "W", "W", "W", "W", "W", "W", "W", "W", "W", "B", "B", "B", "B", "B", "B", "W", "W", "W", "W", "W", "W", "W", "W", "W", "W", "W", "W", "B", "B", "B", "B", "B", "B", "W", "W", "W", "W", "W", "W", "W", "W", "W", "W", "W", "W", "B", "B", "B", "B", "B", "B", "Cu", "Cu", "Cu", "Cu", "Cu", "Cu", "Cu", "Au", "Au", "Au", "Au", "Au", "Au", "Au", "Cu", "Cu", "Cu", "Cu", "Cu", "Cu", "Cu", "Au", "Au", "Au", "Au", "Au", "Au", "Au", "Cu", "Cu", "Cu", "Cu", "Cu", "Cu", "Cu", "Au", "Au", "Au", "Au", "Au", "Au", "Au", "Cu", "Cu", "Cu", "Cu", "Cu", "Cu", "Cu", "Au", "Au", "Au", "Au", "Au", "Au", "Au"], "positions_angstrom": [[4.543, 14.811, 13.376], [4.601, 3.859, 13.348], [4.521, 9.369, 13.336], [0.933, 12.826, 13.33], [0.991, 1.874, 13.337], [0.997, 7.39, 13.318], [1.872, 15.624, 13.382], [1.737, 4.547, 13.314], [1.786, 10.053, 13.338], [3.862, 12.07, 13.37], [3.621, 0.963, 13.362], [3.691, 6.552, 13.326], [2.77, 13.846, 12.189], [2.795, 2.794, 12.213], [2.777, 8.326, 12.106], [-0.003, 16.653, 12.366], [-0.015, 5.596, 12.216], [0.016, 11.081, 12.111], [1.842, 12.046, 10.992], [1.808, 0.937, 11.007], [1.82, 6.476, 10.975], [3.748, 15.723, 11.015], [3.723, 4.604, 10.994], [3.714, 10.17, 10.969], [4.609, 12.948, 10.977], [4.598, 1.807, 11.03], [4.605, 7.379, 10.987], [0.94, 14.849, 11.023], [0.934, 3.71, 10.968], [0.934, 9.261, 10.967], [-0.001, 0.002, 9.764], [-0.007, 5.544, 9.771], [0.005, 11.11, 9.816], [2.77, 13.892, 9.806], [2.777, 2.763, 9.796], [2.775, 8.318, 9.82], [4.608, 14.82, 8.586], [4.608, 3.718, 8.586], [4.608, 9.269, 8.586], [0.943, 12.934, 8.586], [0.943, 1.833, 8.586], [0.943, 7.384, 8.586], [1.833, 15.71, 8.586], [1.833, 4.608, 8.586], [1.833, 10.159, 8.586], [3.718, 12.044, 8.586], [3.718, 0.943, 8.586], [3.718, 6.494, 8.586], [2.775, 13.877, 7.439], [2.775, 2.775, 7.439], [2.775, 8.326, 7.439], [0.0, 0.0, 7.448], [0.0, 5.551, 7.448], [0.0, 11.102, 7.448], [1.818, 12.063, 6.24], [1.818, 0.961, 6.24], [1.818, 6.512, 6.24], [3.733, 15.691, 6.24], [3.733, 4.589, 6.24], [3.733, 10.14, 6.24], [4.59, 12.92, 6.24], [4.59, 1.819, 6.24], [4.59, 7.369, 6.24], [0.961, 14.834, 6.24], [0.961, 3.732, 6.24], [0.961, 9.283, 6.24], [0.0, 16.652, 5.51], [0.0, 5.55, 5.51], [0.0, 11.101, 5.51], [2.776, 13.877, 5.5], [2.776, 2.775, 5.5], [2.776, 8.326, 5.5], [4.744, 5.845, 15.574], [6.09, 20.359, 15.582], [8.416, 8.305, 15.215], [5.081, 13.261, 15.571], [5.85, 10.973, 15.264], [3.507, 15.851, 15.596], [7.614, 17.856, 15.623], [5.559, 8.387, 15.699], [7.399, 6.042, 15.646], [3.199, 10.753, 15.704], [6.118, 15.592, 15.761], [7.998, 13.47, 15.492], [4.899, 18.095, 15.671], [3.15, 20.243, 15.668], [6.038, 7.008, 17.873], [7.575, 21.335, 17.898], [4.359, 9.464, 17.834], [6.761, 14.128, 17.86], [8.287, 11.898, 17.918], [5.105, 16.624, 17.922], [3.602, 18.901, 17.899], [3.253, 7.078, 17.818], [4.774, 21.283, 17.877], [7.148, 9.444, 17.792], [3.977, 14.213, 17.82], [5.507, 11.797, 17.774], [7.884, 16.527, 17.89], [6.407, 18.952, 17.867], [3.568, 5.596, 20.08], [5.154, 19.87, 20.08], [7.533, 7.975, 20.08], [4.361, 12.733, 20.08], [5.947, 10.354, 20.08], [8.326, 15.112, 20.08], [6.74, 17.491, 20.08], [4.757, 7.975, 20.08], [6.343, 5.596, 20.08], [3.171, 10.354, 20.08], [5.55, 15.112, 20.08], [7.136, 12.733, 20.08], [3.964, 17.491, 20.08], [7.929, 19.87, 20.08], [5.128, 6.532, 22.296], [6.714, 20.806, 22.296], [3.542, 8.911, 22.296], [5.921, 13.669, 22.296], [7.506, 11.29, 22.296], [4.335, 16.048, 22.296], [8.3, 18.427, 22.296], [7.903, 6.532, 22.296], [3.938, 20.806, 22.296], [6.317, 8.911, 22.296], [3.145, 13.669, 22.296], [4.731, 11.29, 22.296], [7.11, 16.048, 22.296], [5.524, 18.427, 22.296]]}, "structure_relaxed_by_DFT": {"cell_angstrom": [[5.551, 0.0, 0.0], [0.0, 16.652, 0.0], [0.0, 0.0, 27.796]], "elements": ["W", "W", "W", "W", "W", "W", "W", "W", "W", "W", "W", "W", "B", "B", "B", "B", "B", "B", "W", "W", "W", "W", "W", "W", "W", "W", "W", "W", "W", "W", "B", "B", "B", "B", "B", "B", "W", "W", "W", "W", "W", "W", "W", "W", "W", "W", "W", "W", "B", "B", "B", "B", "B", "B", "W", "W", "W", "W", "W", "W", "W", "W", "W", "W", "W", "W", "B", "B", "B", "B", "B", "B", "Cu", "Cu", "Cu", "Cu", "Cu", "Cu", "Cu", "Au", "Au", "Au", "Au", "Au", "Au", "Au", "Cu", "Cu", "Cu", "Cu", "Cu", "Cu", "Cu", "Au", "Au", "Au", "Au", "Au", "Au", "Au", "Cu", "Cu", "Cu", "Cu", "Cu", "Cu", "Cu", "Au", "Au", "Au", "Au", "Au", "Au", "Au", "Cu", "Cu", "Cu", "Cu", "Cu", "Cu", "Cu", "Au", "Au", "Au", "Au", "Au", "Au", "Au"], "positions_angstrom": [[4.551, 14.808, 13.334], [4.578, 3.902, 13.338], [4.525, 9.379, 13.318], [0.914, 12.874, 13.296], [0.95, 1.869, 13.315], [1.002, 7.393, 13.316], [1.886, 15.629, 13.36], [1.812, 4.546, 13.275], [1.869, 9.987, 13.332], [3.812, 12.088, 13.302], [3.615, 0.97, 13.342], [3.618, 6.522, 13.274], [2.763, 13.864, 12.141], [2.787, 2.775, 12.161], [2.782, 8.313, 12.039], [-0.003, 16.655, 12.309], [-0.013, 5.596, 12.185], [0.038, 11.088, 12.162], [1.834, 12.038, 10.981], [1.802, 0.929, 10.979], [1.802, 6.472, 10.948], [3.738, 15.724, 10.98], [3.723, 4.601, 10.953], [3.746, 10.172, 10.946], [4.603, 12.94, 10.947], [4.597, 1.823, 11.002], [4.616, 7.386, 10.968], [0.936, 14.848, 10.99], [0.939, 3.723, 10.955], [0.937, 9.283, 10.955], [-0.007, 0.006, 9.771], [-0.008, 5.55, 9.767], [0.008, 11.109, 9.768], [2.766, 13.888, 9.82], [2.771, 2.761, 9.808], [2.775, 8.324, 9.824], [4.608, 14.82, 8.586], [4.608, 3.718, 8.586], [4.608, 9.269, 8.586], [0.943, 12.934, 8.586], [0.943, 1.833, 8.586], [0.943, 7.384, 8.586], [1.833, 15.71, 8.586], [1.833, 4.608, 8.586], [1.833, 10.159, 8.586], [3.718, 12.044, 8.586], [3.718, 0.943, 8.586], [3.718, 6.494, 8.586], [2.775, 13.877, 7.439], [2.775, 2.775, 7.439], [2.775, 8.326, 7.439], [0.0, 0.0, 7.448], [0.0, 5.551, 7.448], [0.0, 11.102, 7.448], [1.818, 12.063, 6.24], [1.818, 0.961, 6.24], [1.818, 6.512, 6.24], [3.733, 15.691, 6.24], [3.733, 4.589, 6.24], [3.733, 10.14, 6.24], [4.59, 12.92, 6.24], [4.59, 1.819, 6.24], [4.59, 7.369, 6.24], [0.961, 14.834, 6.24], [0.961, 3.732, 6.24], [0.961, 9.283, 6.24], [0.0, 16.652, 5.51], [0.0, 5.55, 5.51], [0.0, 11.101, 5.51], [2.776, 13.877, 5.5], [2.776, 2.775, 5.5], [2.776, 8.326, 5.5], [4.683, 5.928, 15.52], [6.039, 20.36, 15.498], [8.451, 8.268, 15.263], [5.006, 13.172, 15.506], [6.204, 11.032, 15.353], [3.48, 15.752, 15.532], [7.613, 17.808, 15.538], [5.616, 8.461, 15.673], [7.325, 6.018, 15.639], [3.494, 10.715, 15.684], [6.11, 15.518, 15.718], [7.929, 13.344, 15.509], [4.912, 18.018, 15.646], [3.13, 20.204, 15.642], [6.112, 7.04, 17.837], [7.661, 21.357, 17.87], [4.483, 9.441, 17.846], [6.83, 14.135, 17.837], [8.349, 11.914, 17.85], [5.208, 16.637, 17.895], [3.7, 18.896, 17.858], [3.324, 7.073, 17.731], [4.841, 21.28, 17.785], [7.254, 9.474, 17.706], [4.038, 14.235, 17.741], [5.539, 11.806, 17.765], [7.936, 16.527, 17.809], [6.498, 18.973, 17.76], [3.575, 5.56, 19.989], [5.161, 19.834, 19.989], [7.54, 7.939, 19.989], [4.368, 12.697, 19.989], [5.954, 10.318, 19.989], [8.333, 15.076, 19.989], [6.747, 17.455, 19.989], [4.765, 7.939, 19.99], [6.351, 5.56, 19.99], [3.179, 10.318, 19.99], [5.558, 15.076, 19.99], [7.144, 12.697, 19.99], [3.972, 17.455, 19.99], [7.937, 19.834, 19.99], [5.135, 6.496, 22.205], [6.721, 20.77, 22.205], [3.549, 8.875, 22.205], [5.928, 13.633, 22.205], [7.514, 11.254, 22.205], [4.342, 16.012, 22.205], [8.307, 18.391, 22.205], [7.911, 6.496, 22.206], [3.946, 20.77, 22.206], [6.325, 8.875, 22.206], [3.153, 13.633, 22.206], [4.739, 11.254, 22.206], [7.118, 16.012, 22.206], [5.532, 18.391, 22.206]]}, "work_of_adhesion_is_capped": "The calculated work to part is larger than the metal's own work of cohesion, so the work of adhesion is the latter. The work to part is the interface's, and a margin of under about 0.1 J/m² doesn't settle which would break first.", "run_times": ["search of a film's placings with PET-MAD (128 atoms): 135 s on 16 vCPUs (AMD EPYC).", "r²SCAN+rVV10 relaxation of a slab, 5 runs (56 to 128 atoms): 92 to 959 s each on 16 vCPUs (AMD EPYC, Intel Xeon)."]}